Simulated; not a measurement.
{"material": "amorphous SiO₂/largely crystalline HfO₂ with an oxide layer of 75% Ce and 25% Ta", "family": "dipole layers between amorphous silica and largely crystalline hafnia", "design": {"dopant": "Ce", "codopant": "Ta", "share": 25}, "added_cations_1e14_per_cm2": {"Ce": 5.44, "Ta": 1.81}, "method": "Learned potentials made this structure. NEP89 quenched the two films, and PET-MAD relaxed them, and then, with every mass set to 25 u, melted the middle of the stack at 5000 K, held it at 3200 K for 4.5 ps, cooled it to 1400 K in 9 ps and then to 100 K, and relaxed it. r²SCAN at 500 eV (PAW, Γ point, dipole correction) then relaxed it for up to 12 steps, towards 0.12 eV/Å. Atoms tagged 0 stayed where the potentials put them, and those tagged 2 moved as one body. The undoped stacks' and crystalline oxides' values were calculated beforehand in the DFT code, with the same PAW files. A threshold shift is the vacuum step of a blank, which is the same stack with a layer of HfO₂, less this stack's.", "check_against_measurements": "This method missed its check: for six elements, differences between mean shifts were 0.32 V off, where 0.25 was allowed and predicting no change gives 0.44. That supports a large change's direction, and not its size. The other quantities are unchecked. No measured shift was compared for Ce.", "limits": "There is no silicon channel, gate metal or fixed charge, and the layer was put at the interface by hand. The potentials have no explicit long-range electrostatics. PET-MAD's energies favour large dipoles more than r²SCAN's do, so it probably exaggerates differences between layers. The slab's free faces can set its gap. The melt's height is fixed by an assumed volume for each oxide, which the added thickness mostly repeats.", "note": "This is one small glass. Its step scatters from glass to glass by 0.6 to 1.2 V, depending on the layer, so only the mean of many is a prediction. A state's shares are as the DFT code divides it among the atoms, and another division would give other shares.", "zero_of_the_shifts": "The blank only adds HfO₂ to HfO₂, which should shift nothing, yet its vacuum step lies 0.26 ± 0.05 V from that of the stack with no layer, for an unknown cause. So the zero of these shifts is unsure by about that much, and those from the blank were mostly more negative than the measured ones.", "threshold_shift_of_all_cells_V": {"mean": -0.373, "standard_error": 0.055, "cells": 120, "mean_from_the_stack_with_no_layer": -0.098}, "r2SCAN": {"vacuum_step_hafnia_less_silica_eV": -0.991, "slab_gap_eV": 1.398, "highest_filled_state_shares": {"O": 0.94, "Si": 0.0, "Hf": 0.06, "Ce": 0.0, "Ta": 0.0}, "lowest_empty_state_shares": {"O": 0.04, "Si": 0.0, "Hf": 0.0, "Ce": 0.96, "Ta": 0.0}, "threshold_shift_V": -0.239, "largest_force_left_eV_per_angstrom": 0.112, "dopants": {"Ce": {"effective_coordination_number": 4.89, "oxygen_bond_angstrom": 2.227, "share_of_its_oxygens_on_Si": 0.2, "share_of_its_oxygens_on_Hf": 0.6}, "Ta": {"effective_coordination_number": 4.77, "oxygen_bond_angstrom": 1.932, "share_of_its_oxygens_on_Si": 0.2, "share_of_its_oxygens_on_Hf": 0.4}}, "Si_O_Si_bridges": 44, "oxygens_on_one_Si": 8, "O_O_bonds": 0}, "structure_from_the_learned_potentials": {"cell_angstrom": [10.5, 10.5, 29.0], "elements": "O Si O O Si Si O O O O O Si O Si O Si O O Si O O O O Si Si O Si O Si O Si O O O Si Si O O Si O O O Si O Si O Si Si Si O O O Si Si O O O Si O O O O O O O Si O O O O O O O O O Hf Hf O O O O O O O O Hf O O O O O O O Hf O O O O O O Hf Hf O O O O Hf O Hf Hf O O O Hf Hf O O O O Hf O O O Hf O Hf O O O Hf Hf Hf O Hf O Hf O Hf Hf Hf Hf O O Hf O Ce Ta O O Ce O Ce Ce O Ta O O O O Ce O O Ce O O O O O O", "tags": "1000001100100110001011011011110010101011100100010011000011100010000010102122111222221221122212122111122111111221111212211121222222222211112211111111111111111111111111111", "positions_angstrom": [[7.815, 7.702, 11.601], [5.124, 1.172, 6.067], [5.323, 3.706, 8.405], [8.865, 1.651, 5.77], [7.66, 2.62, 6.289], [10.136, 1.412, 6.74], [7.769, 1.652, 12.246], [3.608, 0.322, 10.359], [8.237, 4.099, 6.036], [4.528, 6.225, 8.411], [2.301, 7.506, 11.447], [8.641, 9.618, 7.897], [7.549, 8.554, 5.045], [3.63, 0.943, 11.878], [3.388, 6.176, 14.047], [0.167, 6.698, 8.431], [8.772, 8.165, 7.195], [3.753, 8.69, 8.872], [2.816, 9.949, 9.253], [9.89, 0.076, 7.618], [9.417, 4.338, 9.883], [5.158, 1.216, 12.385], [0.75, 8.021, 7.635], [10.164, 9.766, 13.224], [0.986, 8.189, 10.833], [2.434, 0.303, 7.931], [7.289, 8.711, 10.464], [6.928, 4.884, 12.154], [2.313, 3.571, 10.802], [3.352, 4.361, 9.845], [5.025, 7.752, 8.456], [9.002, 6.321, 5.226], [6.231, 1.778, 10.093], [10.246, 2.674, 7.769], [9.329, 1.834, 11.858], [6.013, 2.256, 8.602], [0.11, 8.677, 12.097], [3.163, 4.462, 7.008], [10.156, 2.984, 9.385], [1.588, 4.544, 11.884], [8.425, 9.349, 9.479], [3.552, 1.296, 5.687], [1.809, 5.321, 6.705], [3.049, 10.373, 12.934], [9.44, 5.14, 6.255], [1.423, 5.681, 8.258], [2.34, 0.419, 6.321], [0.514, 4.229, 13.069], [8.935, 7.883, 5.586], [7.305, 10.165, 7.172], [1.417, 9.433, 9.9], [9.8, 3.294, 12.409], [4.047, 4.688, 8.4], [1.264, 8.144, 6.086], [5.156, 1.198, 7.705], [0.493, 4.634, 5.985], [6.199, 7.954, 9.542], [6.478, 1.047, 11.504], [9.454, 1.769, 10.241], [9.471, 5.82, 7.732], [0.996, 1.225, 5.915], [10.416, 8.448, 5.182], [10.16, 5.577, 13.356], [2.024, 6.709, 5.839], [6.22, 2.295, 5.577], [6.49, 9.203, 6.124], [7.465, 2.416, 7.893], [5.609, 8.139, 6.98], [10.48, 7.143, 9.988], [2.268, 9.375, 5.798], [1.216, 2.923, 9.824], [5.518, 10.246, 5.389], [4.375, 5.046, 23.905], [0.349, 5.084, 20.302], [6.86, 10.295, 22.137], [8.334, 3.295, 23.524], [3.658, 2.69, 20.043], [4.944, 5.497, 16.166], [9.311, 8.675, 16.471], [1.61, 3.292, 22.138], [4.377, 8.544, 23.901], [6.857, 3.296, 22.142], [9.582, 3.304, 21.937], [4.378, 1.545, 23.902], [8.332, 8.548, 19.624], [5.745, 5.046, 22.432], [4.335, 10.297, 21.945], [7.553, 6.768, 14.35], [4.216, 2.516, 18.205], [1.61, 6.792, 22.141], [1.935, 1.54, 23.952], [9.63, 1.547, 23.89], [5.229, 10.203, 17.97], [0.496, 5.042, 22.424], [3.0, 4.714, 19.799], [7.189, 8.546, 23.953], [1.934, 5.04, 23.954], [5.498, 1.73, 20.268], [10.284, 4.496, 16.172], [8.131, 2.077, 19.433], [1.977, 9.786, 19.476], [0.499, 8.541, 22.421], [4.331, 6.797, 21.946], [5.582, 5.164, 20.277], [1.253, 7.033, 15.587], [5.624, 7.133, 18.625], [3.158, 6.567, 16.132], [3.659, 8.446, 15.485], [9.573, 6.964, 19.791], [0.5, 1.541, 22.42], [7.19, 1.544, 23.952], [5.316, 7.871, 13.095], [10.464, 1.55, 20.397], [9.069, 0.105, 19.742], [6.732, 5.343, 18.582], [1.935, 8.543, 23.952], [8.415, 5.115, 19.63], [6.859, 6.795, 22.142], [1.612, 10.293, 22.135], [4.514, 3.433, 16.367], [0.679, 9.6, 14.468], [2.847, 6.68, 18.125], [9.628, 5.048, 23.898], [9.66, 3.311, 19.804], [9.63, 8.544, 23.893], [8.336, 6.793, 23.525], [4.33, 3.3, 21.947], [9.582, 6.796, 21.936], [7.188, 5.045, 23.955], [3.08, 3.291, 23.531], [8.336, 10.294, 23.522], [5.747, 1.544, 22.43], [9.586, 10.296, 21.936], [3.082, 10.291, 23.528], [0.483, 8.472, 20.336], [0.376, 9.939, 16.496], [0.017, 10.245, 18.514], [4.053, 6.647, 19.788], [3.082, 6.791, 23.531], [5.748, 8.546, 22.43], [6.258, 1.617, 18.372], [6.388, 3.631, 17.654], [0.121, 1.4, 16.169], [1.494, 5.13, 18.513], [2.215, 9.805, 17.416], [7.125, 8.648, 17.535], [1.093, 3.0, 16.143], [2.51, 4.48, 16.731], [7.732, 0.115, 18.137], [2.936, 8.219, 13.388], [5.003, 3.57, 14.398], [5.47, 5.409, 13.828], [4.144, 0.059, 16.256], [10.26, 0.745, 12.573], [7.002, 8.423, 13.777], [6.669, 9.939, 11.332], [2.967, 2.41, 11.724], [6.396, 9.173, 15.374], [0.1, 6.573, 18.147], [8.68, 5.555, 11.577], [1.175, 3.407, 14.274], [8.625, 9.477, 13.604], [9.745, 6.495, 15.863], [0.598, 3.296, 18.268], [7.874, 6.567, 17.371], [2.558, 1.103, 19.986], [3.337, 8.49, 20.034], [2.847, 2.071, 15.992], [5.584, 1.61, 16.276]]}, "structure_after_r2SCAN": {"cell_angstrom": [10.5, 10.5, 29.0], "elements": "O Si O O Si Si O O O O O Si O Si O Si O O Si O O O O Si Si O Si O Si O Si O O O Si Si O O Si O O O Si O Si O Si Si Si O O O Si Si O O O Si O O O O O O O Si O O O O O O O O O Hf Hf O O O O O O O O Hf O O O O O O O Hf O O O O O O Hf Hf O O O O Hf O Hf Hf O O O Hf Hf O O O O Hf O O O Hf O Hf O O O Hf Hf Hf O Hf O Hf O Hf Hf Hf Hf O O Hf O Ce Ta O O Ce O Ce Ce O Ta O O O O Ce O O Ce O O O O O O", "tags": "1000001100100110001011011011110010101011100100010011000011100010000010102122111222221221122212122111122111111221111212211121222222222211112211111111111111111111111111111", "positions_angstrom": [[7.849, 7.673, 11.549], [5.124, 1.172, 6.067], [5.323, 3.706, 8.405], [8.865, 1.651, 5.77], [7.66, 2.62, 6.289], [10.136, 1.412, 6.74], [7.77, 1.601, 12.241], [3.614, 0.33, 10.343], [8.237, 4.099, 6.036], [4.528, 6.225, 8.411], [2.354, 7.459, 11.319], [8.641, 9.618, 7.897], [7.549, 8.554, 5.045], [3.623, 0.927, 11.867], [3.392, 6.109, 13.916], [0.167, 6.698, 8.431], [8.772, 8.165, 7.195], [3.753, 8.69, 8.872], [2.82, 9.952, 9.246], [9.89, 0.076, 7.618], [9.481, 4.33, 9.862], [5.154, 1.19, 12.374], [0.75, 8.021, 7.635], [10.209, 9.728, 13.177], [1.023, 8.167, 10.783], [2.434, 0.303, 7.931], [7.295, 8.699, 10.444], [6.944, 4.858, 12.01], [2.308, 3.536, 10.776], [3.339, 4.345, 9.832], [5.025, 7.752, 8.456], [9.002, 6.321, 5.226], [6.237, 1.758, 10.088], [10.246, 2.674, 7.769], [9.32, 1.792, 11.829], [6.013, 2.256, 8.602], [0.211, 8.61, 12.1], [3.163, 4.462, 7.008], [10.178, 2.953, 9.378], [1.535, 4.518, 11.815], [8.43, 9.355, 9.479], [3.552, 1.296, 5.687], [1.809, 5.321, 6.705], [3.044, 10.345, 12.907], [9.44, 5.14, 6.255], [1.423, 5.681, 8.258], [2.34, 0.419, 6.321], [0.513, 4.165, 13.032], [8.935, 7.883, 5.586], [7.305, 10.165, 7.172], [1.412, 9.445, 9.886], [9.777, 3.256, 12.381], [4.047, 4.688, 8.4], [1.264, 8.144, 6.086], [5.156, 1.198, 7.705], [0.493, 4.634, 5.985], [6.201, 7.945, 9.534], [6.472, 1.019, 11.496], [9.428, 1.756, 10.211], [9.471, 5.82, 7.732], [0.996, 1.225, 5.915], [10.416, 8.448, 5.182], [10.172, 5.517, 13.348], [2.024, 6.709, 5.839], [6.22, 2.295, 5.577], [6.49, 9.203, 6.124], [7.465, 2.416, 7.893], [5.609, 8.139, 6.98], [10.472, 7.147, 9.977], [2.268, 9.375, 5.798], [1.235, 2.843, 9.807], [5.518, 10.246, 5.389], [4.429, 4.944, 23.758], [0.408, 4.992, 20.152], [6.913, 10.192, 21.99], [8.388, 3.193, 23.377], [3.731, 2.606, 19.893], [4.989, 5.443, 16.014], [9.342, 8.589, 16.365], [1.663, 3.19, 21.991], [4.431, 8.442, 23.754], [6.91, 3.194, 21.995], [9.636, 3.201, 21.79], [4.431, 1.442, 23.755], [8.385, 8.448, 19.474], [5.798, 4.944, 22.285], [4.388, 10.195, 21.798], [7.572, 6.699, 14.22], [4.273, 2.444, 18.052], [1.663, 6.689, 21.994], [1.989, 1.438, 23.805], [9.683, 1.445, 23.743], [5.282, 10.132, 17.813], [0.55, 4.94, 22.276], [3.055, 4.632, 19.661], [7.243, 8.444, 23.806], [1.988, 4.937, 23.806], [5.562, 1.637, 20.106], [10.342, 4.404, 16.086], [8.193, 2.015, 19.253], [2.038, 9.698, 19.369], [0.553, 8.439, 22.274], [4.385, 6.695, 21.799], [5.632, 5.043, 20.121], [1.298, 7.007, 15.455], [5.694, 7.052, 18.517], [3.18, 6.492, 16.006], [3.701, 8.368, 15.349], [9.638, 6.875, 19.656], [0.553, 1.439, 22.274], [7.244, 1.442, 23.805], [5.341, 7.791, 12.993], [10.505, 1.452, 20.249], [9.102, 0.024, 19.623], [6.795, 5.247, 18.45], [1.989, 8.441, 23.805], [8.477, 5.019, 19.476], [6.912, 6.692, 21.995], [1.666, 10.19, 21.988], [4.566, 3.374, 16.227], [0.738, 9.578, 14.405], [2.899, 6.599, 17.991], [9.682, 4.945, 23.751], [9.722, 3.213, 19.665], [9.683, 8.441, 23.746], [8.389, 6.691, 23.378], [4.383, 3.198, 21.8], [9.636, 6.694, 21.789], [7.241, 4.942, 23.808], [3.134, 3.189, 23.384], [8.389, 10.191, 23.375], [5.8, 1.442, 22.283], [9.639, 10.193, 21.789], [3.136, 10.189, 23.381], [0.552, 8.35, 20.194], [0.411, 9.851, 16.426], [0.053, 10.13, 18.417], [4.11, 6.554, 19.65], [3.135, 6.689, 23.384], [5.801, 8.443, 22.283], [6.314, 1.54, 18.211], [6.43, 3.569, 17.482], [0.15, 1.302, 16.083], [1.556, 5.044, 18.38], [2.266, 9.726, 17.307], [7.157, 8.565, 17.422], [1.133, 2.896, 16.059], [2.561, 4.411, 16.577], [7.777, 0.029, 18.019], [2.91, 8.155, 13.298], [5.022, 3.53, 14.24], [5.484, 5.381, 13.697], [4.169, 0.003, 16.113], [10.277, 0.694, 12.497], [7.031, 8.358, 13.661], [6.66, 9.904, 11.334], [2.976, 2.404, 11.721], [6.422, 9.098, 15.252], [0.153, 6.48, 18.007], [8.727, 5.519, 11.544], [1.206, 3.309, 14.179], [8.676, 9.403, 13.538], [9.77, 6.412, 15.766], [0.699, 3.184, 18.141], [7.922, 6.468, 17.226], [2.621, 1.028, 19.84], [3.403, 8.4, 19.888], [2.888, 1.99, 15.872], [5.632, 1.546, 16.118]]}, "run_times": ["melt and quench of 2 cells with the learned potential PET-MAD, 64 runs (169 atoms): 2,068 to 5,326 s each on 4 vCPUs (AMD EPYC, Intel Xeon).", "r²SCAN relaxation, 127 runs (169 atoms): 461 to 5,617 s each on 16 vCPUs (AMD EPYC, Intel Xeon).", "HSE06 single point, 4 runs (169 atoms): 771 to 1,297 s each on 16 vCPUs (AMD EPYC, Intel Xeon)."]}